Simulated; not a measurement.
{"formula": "NdOCl", "space_group": "P4/nmm", "property": "Bader charges", "method": {"name": "r²SCAN, with Bader's analysis of the density", "program": "our DFT code", "known_error": "In our tests on ten compounds of lanthanides with 4f in the core, our DFT code's charge on the lanthanide was 0.03 to 0.08 e higher than VASP's, and no other element's differed by more."}, "notes": ["A Bader charge is not an oxidation state: in a salt it's usually smaller, and in an alloy it also counts how the atoms share the space.", "Our own script averages the atoms' charges, and gives any maximum of the density on a bond between two like atoms of a non-metal or metalloid to those atoms.", "The remaining notes are on the crystal's structure and ground state.", "Nd is calculated as trivalent, with its 4f electrons held in the core, so their moment and levels are left out. Its PAW file is pslibrary's, regenerated with an added f projector that was set by agreement with VASP.", "The gap in r²SCAN is usually too narrow, but the 4f levels that are left out, above all Pr's and Tb's, can really lie inside a wide gap, and make the real one narrower still."], "structure": {"origin_choice": 2, "cell": {"a": 4.051, "c": 6.805}, "sites": [["Nd", "2c", 0.25, 0.25, 0.1739], ["O", "2a", 0.75, 0.25, 0], ["Cl", "2c", 0.25, 0.25, 0.6284]], "relaxed_in": "r²SCAN", "starting_structure": "a measured one from the Crystallography Open Database"}, "values": {"mean_charges_e": {"Nd": 2.18, "O": -1.38, "Cl": -0.8}, "mean_basin_volumes_Å3": {"Nd": 17.1, "O": 12.7, "Cl": 26.0}}, "ground_state": {"method": "r²SCAN", "program": "our DFT code", "energy_above_hull_meV_per_atom": 0, "magnetic_order_without_4f_moments": "none"}, "run_times": {"this_property": ["Our DFT code, r²SCAN single point with Bader charges (6 atoms, 384 k-points): 7 s on 4 vCPUs (AMD EPYC)."]}}